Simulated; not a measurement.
{"formula": "HfTi2O6", "space_group": "C2/m", "property": "lattice thermal conductivity", "of": {"temperature_K": 300}, "method": {"name": "harmonic phonons by finite displacements in r²SCAN", "program": "Our DFT code for the forces and phonopy 4.13 for the interpolation, with our own scripts for the force constants and sums", "known_error": "In our tests of r²SCAN, 11 of 136 crystals with a measured structure had an imaginary mode, and in 7 crystals whose lowest mode was at 20i to 73i cm⁻¹, VASP's lay within 9 cm⁻¹ of it."}, "notes": ["Wavevectors q are in the reciprocal axes of the conventional cell.", "The values leave out spin–orbit coupling.", "The remaining notes are on the crystal's structure and ground state.", "In a wide-gap oxide of Ti, V, Nb, Ta, Mo or W, the gap in r²SCAN is typically 0 to 15% below the measured edge of absorption, by our tests."], "values": {"conductivity_W_per_m_K": null}, "structure": {"cell": {"a": 9.82, "b": 3.623, "c": 6.628, "beta": 118.74}, "sites": [["Hf", "2a", 0, 0, 0], ["Ti", "4i", 0.1775, 0, 0.6224], ["O", "4i", 0.0216, 0, 0.704], ["O", "4i", 0.2775, 0, 0.3984], ["O", "4i", 0.3585, 0, 0.9076]], "relaxed_in": "r²SCAN", "starting_structure": "a calculated one from the Alexandria database"}, "ground_state": {"method": "r²SCAN", "program": "our DFT code", "energy_above_hull_meV_per_atom": 62, "magnetic_order": "none"}, "notes_on_the_results": {"notes": ["No conductivity was calculated, since the Boltzmann equation needs every phonon to be real.", "There are imaginary modes at 5 of the 6 wavevectors that were calculated. The lowest calculated mode is 145i cm⁻¹ at q = (1/2, 1/2, 0). It has 51% of its kinetic energy on O and 45% on Hf. O moves furthest. So the crystal would distort at 0 K, unless zero-point motion prevents it. Heat can make such a structure stable, which harmonic phonons can't show."]}, "run_times": {"this_property": ["Our DFT code, r²SCAN single point, 21 runs (9 atoms, 192 k-points): 15 to 55 s each on 4 vCPUs, summing to 15 min.", "Our DFT code, r²SCAN single point, 60 runs (18 atoms, 96 k-points): 12 to 43 s each on 16 vCPUs, summing to 17 min.", "Our DFT code, r²SCAN DFPT permittivity and Born charges with their ground state (9 atoms, 108 k-points, further k-points of its own for the field's response): 20 s on 4 vCPUs (Intel Xeon 6975P-C).", "phonopy, phonon spectrum and thermal properties from given force constants (9 atoms): 4 s on 4 vCPUs (AMD EPYC).", "phonopy, phonon density of states from given force constants (9 atoms): 2 s on 4 vCPUs (AMD EPYC).", "Together these used 5.5 vCPU-hours."]}}